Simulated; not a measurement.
{"formula": "Pu4AsBr5", "space_group": "C2/m", "property": "magnetic ground state among collinear orders", "method": {"name": "r²SCAN+rVV10", "program": "dft", "known_error": "On compounds of Ce, Yb and the actinides in our tests, it told rightly whether a magnet has a net moment or is an antiferromagnet in 29 of 41, and gave moments to 30 of 43 that have no magnetic order."}, "notes": ["The moments are spins alone, and a site's is that within a sphere whose radius is about 0.4 of its atom's shortest bond.", "A label such as Pu1 counts that element's sites, in the structure's order.", "The values with spin–orbit coupling rest on a further run, with no atom moved and the spins started along c. All the others leave it out. A small change in an actinide's spin doesn't show that the coupling matters little.", "A partly filled 5f shell has several states in r²SCAN, and a calculation can end in one that is up to 0.1 eV per atom above the lowest, with another gap and another ranking of the magnetic orders. In our tests, r²SCAN's volumes for metals with moments on plutonium ran from 6% too small to 10% too large.", "The moments on plutonium are the spins alone, without the orbital moment, which opposes the spin and is usually as large or larger. The real moments on plutonium, and their order, may be quite different, and in many such metals they vanish. With five 5f electrons plutonium's real moment is about 1 μB at most, and with six it is zero, so a larger spin here doesn't mean a larger real moment.", "DFT can miss strong correlation in the 5f bands of plutonium, so the real states at the Fermi level may be quite different.", "Without a U, r²SCAN+rVV10 can turn an insulating oxide or halide with moments into a metal.", "r²SCAN+rVV10 can give a metal moments that are too large, or that the real one lacks, and can choose the wrong order."], "caution": "Some of these results are doubtful; see the notes after them.", "structure": {"cell": {"a": 17.863, "b": 4.042, "c": 8.569, "beta": 101.49}, "sites": [["Pu", "4i", 0.1684, 0, 0.0501], ["Pu", "4i", 0.4931, 0, 0.759], ["As", "2a", 0, 0, 0], ["Br", "2c", 0, 0, 0.5], ["Br", "4i", 0.3261, 0, 0.6845], ["Br", "4i", 0.3376, 0, 0.2158]], "relaxed_in": "r²SCAN+rVV10", "starting_structure": "a calculated one from the Alexandria database"}, "values": {"magnetic_order": "antiferromagnetic", "kind_of_order_is_decided_in_this_method": false, "net_moment_μB_per_formula_unit": 0.0, "site_moments_μB": {"Pu1": [5.32, -5.32], "Pu2": [5.16, -5.16], "As": [0.14, -0.14]}, "with_spin_orbit": {"sizes_of_spin_moments_μB": {"Pu": {"from": 4.96, "to": 5.12}}}, "without_it_on_the_same_k_points": {"sizes_of_spin_moments_μB": {"Pu": {"from": 5.16, "to": 5.32}}}, "list_of_orders": [{"order": "the ground state's order (spins opposed in none of the Pu2–Pu2 pairs at 4.09 Å, all at 4.49 Å, none of the Pu1–Pu2 pairs at 5.94 Å and all of the Pu2–Pu2 pairs at 6.04 Å)", "energy_meV_per_magnetic_atom": -3.8}, {"order": "parallel spins", "energy_meV_per_magnetic_atom": 0}, {"order": "spins opposed in half of the Pu2–Pu2 pairs at 4.09 Å, half at 4.49 Å, half of the Pu1–Pu2 pairs at 5.94 Å and half of the Pu2–Pu2 pairs at 6.04 Å", "energy_meV_per_magnetic_atom": 9.1}, {"order": "spins opposed in all of the Pu2–Pu2 pairs at 4.09 Å, all at 4.49 Å, all of the Pu1–Pu2 pairs at 5.94 Å and all of the Pu2–Pu2 pairs at 6.04 Å", "energy_meV_per_magnetic_atom": 31}]}, "ground_state": {"method": "r²SCAN+rVV10", "program": "dft", "energy_above_hull_meV_per_atom": 17}, "notes_on_the_results": {"notes": ["By their coarse meshes of k-points, the list's energies can be several meV off.", "The magnetic order is undecided, since the lowest states are too close to rank with confidence. One of them has a net moment of 24.0 μB per formula unit, and the values are for another. Spins are parallel out to 4.12 Å, and opposed in all of the Pu2–Pu2 pairs at 4.49 Å and in none at 5.75 Å. The pairs that Br bridges at over 140° are Pu–Br–Pu at 5.94 Å (157°), all parallel; and Pu–Br–Pu at 6.04 Å (180°), all opposed.", "This is the lowest state found from 27 collinear starts. The list's distances and energies, per Pu, are from rougher runs with fewer k-points, on the structure relaxed from parallel spins. With the full k-points, and relaxed only where that promised a gain, this state lies 3.6 meV per Pu below parallel spins. Relaxing this order promised next to no gain, so its structure is the one to which the parallel start relaxed. The list leaves out further states, from +24 up."]}}